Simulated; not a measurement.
{"formula": "C2H8N5O3P", "space_group": "P2_1/c", "property": "band gap", "method": {"name": "HSE06, without phonons or spin–orbit coupling, but for the values that name the coupling", "program": "dft", "known_error": "In our tests on crystals of molecules or rare-gas atoms, HSE06's gap was 2 to 4.6 eV narrower than our G₀W₀'s and 3.8 narrower than one measured band gap, though 0.3 above one edge of absorption."}, "structure": {"cell": {"a": 8.012, "b": 11.395, "c": 7.605, "beta": 94.99}, "sites": [["C", "4e", 0.0294, 0.0961, 0.2882], ["C", "4e", 0.1653, 0.5079, 0.3842], ["H", "4e", 0.1081, 0.2645, 0.3389], ["H", "4e", 0.1309, 0.569, 0.8783], ["H", "4e", 0.1486, 0.6961, 0.3799], ["H", "4e", 0.22, 0.1529, 0.4596], ["H", "4e", 0.3595, 0.0817, 0.9995], ["H", "4e", 0.3606, 0.5668, 0.5465], ["H", "4e", 0.4518, 0.6089, 0.1886], ["H", "4e", 0.4621, 0.1537, 0.7095], ["P", "4e", 0.4328, 0.6837, 0.0417], ["O", "4e", 0.2545, 0.6817, 0.9603], ["O", "4e", 0.443, 0.1246, 0.5831], ["O", "4e", 0.4979, 0.6955, 0.5973], ["N", "4e", 0.0378, 0.5193, 0.8117], ["N", "4e", 0.0832, 0.0768, 0.7979], ["N", "4e", 0.1001, 0.6159, 0.3353], ["N", "4e", 0.1255, 0.1772, 0.3695], ["N", "4e", 0.293, 0.0063, 0.0097]], "relaxed_in": "r²SCAN+rVV10", "starting_structure": "a measured one from the Crystallography Open Database"}, "values": {"band_gap_eV": 5.42, "gap_type": "direct", "valence_top_at": "Γ", "conduction_bottom_at": "Γ", "least_direct_gap_eV": 5.42, "band_gap_with_spin_orbit_eV": 5.42}, "ground_state": {"method": "r²SCAN+rVV10", "program": "dft", "energy_above_hull_meV_per_atom": 131, "band_gap_eV": 4.44, "magnetic_order": "none"}, "notes_on_the_results": {"notes": ["Spin–orbit coupling doesn't change the gap in r²SCAN on this structure, and so is taken not to change HSE06's."]}, "run_times": {"this_property": ["HSE06 single point with band energies (76 atoms, 8 k-points, bands at 4 k-points): 35 s on 32 vCPUs (Intel Xeon).", "r²SCAN single point, 2 runs (76 atoms): 12 s (16 k-points) and 49 s (60 k-points) on 16 vCPUs (Intel Xeon).", "r²SCAN single point with band energies, 2 runs (76 atoms, 16 k-points): 22 s (bands at 5 k-points) and 34 s (bands at 63 k-points) on 16 vCPUs (Intel Xeon).", "r²SCAN+SOC single point with band energies (76 atoms, 16 k-points, with a search for the band edges over many further k-points): 39 s on 16 vCPUs (Intel Xeon).", "Together these used 60 vCPU-minutes.", "Of these, the runs added for a study of the band edges with spin–orbit coupling (methods run: r²SCAN, r²SCAN+SOC) used 42 vCPU-minutes.", "A calculation may also rest on runs that weren't added for it."]}}